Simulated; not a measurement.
{"formula": "ErPdSb", "space_group": "F-43m", "property": "the elastic constants, and the bulk, shear and Young's moduli", "method": {"name": "small strains, starting from the crystal as relaxed in SCAN", "program": "VASP 6.6.1", "run_in": "SCAN", "as_run": ["VASP strained the relaxed crystal, in SCAN."], "in_general": "The cell is strained slightly along each independent direction, its atoms are relaxed, and the elastic constants are read from the stresses, in the ground state's own method and magnetic order. The moduli are Hill's means for a dense polycrystal at 0 K. They say how a perfect crystal gives at first, and nothing of when it yields or breaks. Our DFT code, VASP or ABINIT gives the forces and stresses, and our own scripts fit the constants to them. Outside our DFT code they also relax the atoms, and they correct VASP's stress for its cutoff.", "caveats": ["Our PAW files hold the 4f electrons of Er in the core, as those of a trivalent ion, so its 4f moments and levels are left out unless a method treats that shell by name."]}, "notes": ["VASP strained the relaxed crystal, in SCAN."], "structure": {"cell": {"a": 6.462}, "sites": [["Er", "4a", 0, 0, 0], ["Pd", "4c", 0.25, 0.25, 0.25], ["Sb", "4b", 0.5, 0.5, 0.5]], "relaxed_in": "SCAN", "starting_structure": "a calculated one from the Materials Project"}, "values": {"bulk_modulus_in_GPa": 107, "shear_modulus_in_GPa": 56, "Young's_modulus_in_GPa": 142}, "notes_on_the_results": {"notes": ["Elastic constants in GPa (atoms relaxed under strains of about 1%): C₁₁ = 175, C₁₂ = 72.8, C₄₄ = 58.9.", "A polycrystal, by Hill's mean: bulk modulus 107 GPa, shear modulus 55.6 GPa, Young's modulus 142 GPa, Poisson's ratio 0.28."]}, "run_times": {"this_calculation": ["The learned potential PET-OMat, finite-difference Hessian to precondition DFT's relaxation, 2 runs (3 atoms): 9 to 10 s each on 4 vCPUs (AMD EPYC).", "VASP, SCAN relaxation in a fixed cell for the elastic constants, 2 runs (3 atoms, 16×16×16 k-mesh): 8.8 min (2 steps) and 10 min (3 steps) on 16 vCPUs.", "Together these used 5.0 vCPU-hours."]}}